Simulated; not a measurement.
{"formula": "Ba2Cu2Cd2S5", "space_group": "C2/m", "property": "point defect", "of": {"defect": "Ba vacancy"}, "method": {"name": "r²SCAN supercell at one k-point, searched from several starting structures in PBEsol, corrected for its size, and set against HSE06's band edges", "program": "VASP 6.6.1, with our DFT code for the band edges and the permittivity, and pydefect 0.10.1 for the correction", "known_error": "This sort of defect wasn't checked systematically, but donors' levels deeper than 0.1 eV were 0.4 eV from measured ones on average, and anion vacancies' 0.6 eV, and localised holes were up to 0.8 eV too deep; formation energies were 0.5 eV off for Schottky and Frenkel pairs, nearly all in halides, and a like calculation of neutral oxygen vacancies was 0.8 eV off."}, "notes": ["Charges from +2 to −2 were calculated, in a supercell of 55 atoms whose images lie 10.1 Å apart. There, at one mean-value k-point, away from Γ, VASP relaxed 35 defect structures with PBEsol, and then, with r²SCAN, the best at each charge that the defect held. A relaxation stops, often at its first step in the second functional, once it is predicted to gain under 4 meV more in the first or 8 meV in the second, and that gain is counted. One that runs out of steps may have up to 50 meV left. The size correction (after Kumagai and Oba) uses a static permittivity of 11.6 to 19.9 by axis.", "At a charge of 0 or above, the vacancy's holes can bond the anions around it in many ways. So further starting structures brought those anions together, or moved one towards the empty site. The most promising new structures, if any, were also relaxed in r²SCAN, and count where it finds them clearly lower. A still lower one isn't ruled out.", "Only the nearest neighbours are listed, so longer bonds may be left out.", "The remaining notes are on the crystal's structure and ground state.", "r²SCAN puts Cu's and Ag's filled d levels too high, so such a compound's gap is typically 0.6 to 1.1 eV too narrow, and can close."], "caution": "Some of these results are doubtful; see the notes after them.", "structure": {"cell": {"a": 14.717, "b": 4.102, "c": 9.204, "beta": 113.58}, "sites": [["Ba", "4i", 0.3298, 0, 0.8038], ["Cu", "4i", 0.3759, 0, 0.4533], ["Cd", "4i", 0.0503, 0, 0.7572], ["S", "2a", 0, 0, 0], ["S", "4i", 0.1285, 0, 0.4409], ["S", "4i", 0.3369, 0, 0.1852]], "relaxed_in": "r²SCAN", "starting_structure": "a calculated one from the Open Quantum Materials Database"}, "values": {"host_band_gap_eV": 2.19, "stable_charges": [0, -1, -2], "further_charges_may_be_stable": true, "transition_levels": [{"charges": "0/-1", "above_valence_band_eV": null, "below_conduction_band_eV": null}, {"charges": "-1/-2", "above_valence_band_eV": 0.67, "below_conduction_band_eV": 1.52, "kind": "hole localised at the defect"}], "formation_energy_with_fermi_level_at_valence_band_top_eV": {"+2": 2.52, "0": null, "-1": 2.16, "-2": 2.83}, "formation_energy_with_fermi_level_in_mid_gap_eV": 0.64, "growth_for_these_energies": {"favours_the_defect": "most", "chemical_potentials_from_elements_at_0_K_eV": {"Ba": -4.21}, "in_equilibrium_with": ["the phases into which the crystal would decompose, in its place", "elemental Cu", "solid CdS from the Materials Project", "solid Ba₂CdS₃ from the Materials Project", "solid BaCu₃S₃ from Alexandria"]}, "unpaired_electrons": {"-1": 1, "-2": 0}}, "ground_state": {"method": "r²SCAN", "program": "our DFT code", "energy_above_hull_meV_per_atom": 9, "magnetic_order": "none"}, "notes_on_the_results": {"notes": ["Aligned by the mean electrostatic potential, HSE06's valence-band top lies 0.61 eV below r²SCAN's, and its conduction-band bottom 0.09 eV above r²SCAN's, whose gap is 1.49 eV with the supercell's settings. Unless it is said below, a deep level stays put while those edges move, so its depth changes by that edge's shift.", "The level (0/−1) isn't given: a further hole may well be held like the one before it, but this method can't show how deeply. At the level (−1/−2) the hole is localised on and around one Cu (one with 3 S neighbours). Its energy is taken from the orbital that it empties, in the distorted cell with that orbital filled, since r²SCAN would spread it out, and moves with the valence-band top from r²SCAN to HSE06. In our tests holes that spread this far over their neighbours came out 0.2 to 0.3 eV too deep in a cell of the usual size. It isn't known whether the defect can turn positive.", "At a charge of −2, its 8 nearest S (at first 3.18 to 3.47 Å away) move about 0.1 Å outwards, and its 3 nearest Cu (at first 3.55 to 3.64 Å away) move about 0.05 Å inwards. At a charge of −1 the defect has the localised hole. 37% of its orbital is on one Cu, with 22% on another Cu and 17% in all on two S nearby. The first Cu's 3 bonds to S, of 2.26 to 2.33 Å, shorten by between 0.02 and 0.06 Å.", "At a charge of +2 it or the atoms near it can rearrange, but the best such structure that was found misses being stable by 0.41 eV where it comes nearest: one S atom nearby moves 2.4 Å towards the site, and then has 2 S at 2.07 to 2.15 Å.", "These energies put the crystal 9 meV per atom above its competing phases of other formulas, which is within the functional's error, so it is taken as level with them, which narrows the chemical potentials' range or fixes them.", "The following capture's numbers are only for information, and aren't settled, since the carrier is loosely trapped, and in GaN such a one's emission came out 0.8 eV too low. At a charge of −1 the defect can capture an electron from the conduction-band bottom, which frees 1.52 eV. The atoms then move, by 3.3 amu^½ Å in mass-weighted distance, and give 0.29 eV to phonons, so the emission peaks at 1.23 eV. Of that relaxation, 0.12 eV is the correction for the cell's size, mostly for the ions' polarisation beyond it. The motion and its forces are only those within the cell. By the forces that set off that motion, the phonons' mean energy is 23 meV, and so the Huang–Rhys factor is 13. That makes the band 0.19 eV wide at half its height in the cold, and 0.30 eV at 300 K. The two states' parabolas cross 1.3 eV up, which is the classical barrier to capture without light. Any error in HSE06's gap passes into these energies.", "These further numbers aren't settled. By r²SCAN's own states, at +2, +1, 0, −1 and −2, without the trapped one, the metastable (0/−1) lies 0.04 eV above the valence-band top, and (+2/−1) lies 0.05 eV above the valence-band top. A carrier in a wide orbital is counted from its band edge there, and moves with it from r²SCAN to HSE06. The energy of so spread a hole depends on the cell. At its one k-point, the perfect crystal's highest filled level lies 0.21 eV below the valence-band top.", "These numbers aren't settled, and are only for information. With the Fermi level at the valence-band top, the formation energy came out at 2.11 eV or less at a charge of 0. A bound isn't a run's energy, but that of the next charge with a weakly bound carrier added.", "With the Fermi level less than 0.78 eV below the conduction-band bottom its energy is below zero, so it would form until it had pushed the Fermi level back."]}, "run_times": {"this_property": ["Our DFT code, r²SCAN single point (11 atoms, 36 k-points): 12 s on 4 vCPUs (Intel Xeon).", "Our DFT code, HSE06 single point with band energies (11 atoms, 60 k-points, bands at 5 k-points): 3.1 min on 16 vCPUs (Intel Xeon).", "Our DFT code, r²SCAN single point with band energies (11 atoms, 108 k-points, bands at 4 k-points): 21 s on 4 vCPUs (Intel Xeon).", "Our DFT code, r²SCAN DFPT Γ-point phonons, permittivity and Born charges with their ground state (11 atoms, 108 k-points, further k-points of its own for the field's response): 80 s on 16 vCPUs (AMD EPYC).", "pydefect, finite-size charge corrections, 30 runs: 2 to 4 s each on 4 vCPUs, summing to 84 s.", "Its runs, timed or not, include those on the perfect crystal, and any on an element, but not those behind its hull of competing phases."]}}